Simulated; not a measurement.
{"formula": "BaRhRuO6", "space_group": "P312", "property": "magnetocrystalline anisotropy and orbital moments", "method": {"name": "r²SCAN with spin–orbit coupling, by second variation with a local stand-in for r²SCAN's exchange–correlation kernel in the spins' response", "program": "dft", "known_error": "Our tests hardly cover such a crystal, and so don't give its error."}, "notes": ["Orbital moments are means over a site's atoms, within atomic spheres, in second variation, and positive where parallel to the atom's spin.", "With 4d and 5d ions we have set three insulators against measurements, whose sizes are uncertain by a factor of two or three. For SrRu₂O₆ and NaOsO₃ r²SCAN gave the measured easy axis, but a smaller size, by up to about five times, or fifteen with canting left out. For (NH₄)₂ReF₆, with rubidium standing in for its ammonium, it gave about twice the size that a powder's susceptibility suggests, and the other sign.", "The finest k-mesh has 600 points, with 149 empty bands and a smearing of 0.05 eV.", "The anisotropy is for 0 K, and includes the dipolar energy. We haven't tested the orbital moments against measurements.", "The remaining notes are on the crystal's structure and ground state.", "The ground state leaves out spin–orbit coupling, which is strong on Rh and Ru, and can change or remove the moments, and with them the order and any gap.", "r²SCAN can choose the wrong magnetic order, or give one to a crystal that really has none."], "caution": "Some of these results are doubtful; see the notes after them.", "structure": {"cell": {"a": 5.246, "c": 5.595}, "sites": [["Ba", "1a", 0, 0, 0], ["Rh", "1d", "1/3", "2/3", 0.5], ["Ru", "1f", "2/3", "1/3", 0.5], ["O", "6l", 0.3936, 0.0052, 0.3091]], "relaxed_in": "r²SCAN", "starting_structure": "a calculated one from the Alexandria database"}, "values": {"anisotropy_constant_MJ_per_m3": -0.75, "anisotropy_energy_meV_per_magnetic_atom": -0.31, "easy_plane_at_right_angles_to": "c", "direction_is_clear_of_the_known_error": null, "orbital_moments_μB": {"spins along c": {"Rh": 0.036, "Ru": -0.031}, "spins along [1 −1 0]": {"Rh": 0.049, "Ru": -0.029}}}, "ground_state": {"method": "r²SCAN", "program": "dft", "energy_above_hull_meV_per_atom": 21, "magnetic_order": "antiferromagnetic"}, "notes_on_the_results": {"notes": ["In the calculated order, spins are opposed in all of the Rh–Ru pairs at 3.03 Å. The real crystal's pattern can be another.", "These values may be far off, even in sign, since it is an insulator whose Rh has 3 of one spin's d orbitals, and 1 of the other's, over 80% full. In a 4d or 5d ion with four d electrons, spin–orbit coupling may really cancel the moment.", "Spin–orbit coupling is added to the collinear state by second variation. In r²SCAN the spin moments within atomic spheres are Rh ±0.53, Ru ±1.11 μB. The magnetic atoms are taken to be those of Rh and Ru. Without spin–orbit coupling, and on a rough k-mesh, the gap is about 0.3 eV.", "The spins come out lying in the plane at right angles to c. Along c they cost 0.313 meV per magnetic atom more, so K = −0.75 MJ/m³, to within about 0.03 from the k-points and their smearing. In our tests on insulators semilocal functionals have missed by as much as this K, so which direction is easiest is in some doubt.", "In meV per magnetic atom, the energy along [1 −1 0] less that along c is made of −0.315 from spin–orbit coupling in second variation and +0.001 from the dipolar fields of every atom's moment, an anion's too (without a sample's shape). Half the change in each element's spin–orbit energy is Ba −0.019, Rh −0.881, Ru +0.435, O +0.008. That splits what two elements cause together equally between them, and would add up to the first part if second order were exact. Here the shares add up to −0.457, which is far from it, so they are at best a rough guide to which element causes the anisotropy.", "The DFT code's own check of how the spins respond is poor here, so second variation may be far off a self-consistent result.", "The remaining notes are on the crystal's structure and ground state.", "Without a U, the gap in r²SCAN of a compound with moments on an open d shell can be several times too narrow."]}, "run_times": {"this_property": ["r²SCAN single point with force-theorem magnetic anisotropy, 2 runs (18 atoms, 75 k-points, spin-polarised): 49 s and 2.1 min (600-point k-mesh for the non-self-consistent bands) on 16 vCPUs (AMD EPYC).", "pymatgen, Ewald sums of magnetic dipoles: 1 s on 4 vCPUs (Intel Xeon).", "Together these used 48 vCPU-minutes."]}}